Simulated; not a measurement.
{"formula": "Na5I4Br", "space_group": "I4/mmm", "property": "effective masses", "method": {"name": "r²SCAN+rVV10 without spin–orbit coupling or phonons, as the bare bands' conductivity masses, averaged over each edge's carriers at 300 K", "program": "The DFT code and BoltzTraP2 26.3.1", "known_error": "In our tests against HSE06 with spin–orbit coupling, r²SCAN's mean masses were 8% off for the electrons of 12 semiconductors and 13% off for the holes of nine, which were mostly too light."}, "notes": ["A carrier's mass is the harmonic mean over directions.", "The distance to the next band is the least at one k-point, among the states within 0.1 eV of the edge.", "Spin–orbit coupling on its heavy atoms can change the masses markedly.", "Spin–orbit coupling splits a degenerate valence top, and can make the holes' density-of-states mass lighter.", "The remaining notes are on the crystal's structure and ground state.", "The gap of a halide in r²SCAN+rVV10 is typically 25 to 35% too narrow, by our tests.", "With spin–orbit coupling a gap in r²SCAN+rVV10 is usually too narrow, so it needn't be nearer the real one than the gap without."], "values": {"electron_mass_mₑ": 0.31, "electron_density_of_states_mass_mₑ": 0.3, "effective_density_of_conduction_states_at_300_K_per_cm3": 4.1e+18, "conduction_bottom_at": "Γ", "distance_to_the_next_conduction_band_eV": 0.88, "hole_mass_mₑ": 2.3, "hole_masses_by_direction_mₑ": {"in the ab plane": 1.6, "along c": 11}, "hole_density_of_states_mass_mₑ": 4.8, "effective_density_of_valence_states_at_300_K_per_cm3": 2.6e+20, "valence_top_at": "Γ", "distance_to_the_next_valence_band_eV": 0.0}, "structure": {"cell": {"a": 4.467, "c": 31.474}, "sites": [["Na", "2a", 0, 0, 0], ["Na", "4e", 0, 0, 0.2001], ["Na", "4e", 0, 0, 0.4057], ["I", "4e", 0, 0, 0.0981], ["I", "4e", 0, 0, 0.3017], ["Br", "2b", 0, 0, 0.5]], "relaxed_in": "r²SCAN+rVV10", "starting_structure": "a calculated one from the Alexandria database"}, "ground_state": {"method": "r²SCAN+rVV10", "program": "dft", "energy_above_hull_meV_per_atom": 11, "magnetic_order": "none"}, "notes_on_the_results": {"notes": ["Two bands meet at the valence top, to within 5 meV."]}, "run_times": {"this_property": ["r²SCAN+rVV10 single point with band energies (10 atoms, 25 k-points, bands at 30 k-points): 9 s on 4 vCPUs (AMD EPYC).", "r²SCAN+rVV10 single point with band energies, 4 runs (10 atoms, 25 k-points): from 9 s (bands at 85 k-points) to 14 s (bands at 320 k-points) on 16 vCPUs (AMD EPYC), summing to 46 s.", "BoltzTraP2, band interpolation and Boltzmann transport (10 atoms, 8 bands, 248 irreducible k-points): 4 s on 4 vCPUs (AMD EPYC).", "Together these used 13 vCPU-minutes."]}}